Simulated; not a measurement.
{"series": "HCOOH* → HCO* + OH* on Ru(0001)", "what_changes": "the layer that covers the face", "about": "These values are gathered from the members' own records, and the series may have further members that aren't given here. A pair of members is compared in the methods that have both. The methods disagree on it if two put it in opposite orders, each by more than any stated margin, and it's otherwise too close to tell if one is within that margin. Signs are counted likewise. A percentage is null where the mean size is within the margin. Agreement between methods doesn't show that they're right.", "quantities": [{"quantity": "the top above the free molecule, in eV", "methods_and_checks": ["Plane-wave PAW DFT. rev-vdW-DF2 made the structures and vibrations, from starts that learned potentials proposed, and r²SCAN+rVV10, optB88-vdW and RPBE are single points on those structures. optB88-vdW is close kin to rev-vdW-DF2, so their agreement shows little. RPBE has no dispersion, so it binds large fragments too weakly, to the slab and to each other. A star marks what is adsorbed. Energies are electronic, with no zero-point energy unless they say so. PET-MAD ran with D3 dispersion. A covered cell keeps its whole layer, and no barrier to getting through that is counted. Against 15 barriers of small molecules on Ru, Rh, Ir and NiAl, derived from measurements (three are those of functionals that match molecular beams, one of them RPBE), the mean absolute error was 0.41 eV (46% of the mean size) in rev-vdW-DF2, 0.50 (55%) in r²SCAN+rVV10, 0.35 (39%) in optB88-vdW and 0.16 (18%) in RPBE. On average rev-vdW-DF2 put the 7 from the gas 0.56 eV (77%) too low, the 5 splittings on the surface 0.29 eV (31%) too low and the 3 recombinations 0.28 eV (22%) too high. In rev-vdW-DF2, 29 differences between them of over 0.2 eV (0.87 on average) were 58% off, and 86% had the right sign. So rev-vdW-DF2 missed our pass mark (0.2 eV and 25%, with differences under 50% off and 85% right in sign). RPBE met it. Trends between faces are barely tested. No measured case had a halogen, a precursor or a large ligand, or was on Mo or a silicide. That check is of clean faces. Among spectators only two values were checked, water's binding among O on Ru and CO's barrier to burning among O on Rh (with 0.44 of a layer, against the measured 0.5), and the mean absolute error was 0.18 eV (20% of the mean size) in rev-vdW-DF2, 0.33 (37%) in r²SCAN+rVV10, 0.18 (21%) in optB88-vdW and 0.27 (30%) in RPBE. These are too few for a pass."], "members": [{"member": "none", "rev-vdW-DF2": -0.58, "r²SCAN+rVV10": -0.79, "optB88-vdW": -0.61, "RPBE": 0.38}, {"member": "cymene*, 1 in the cell, or 0.6 a nm² (cymene is p-cymene, C10H14)", "note": "Its own record lists doubts.", "rev-vdW-DF2": -0.51, "r²SCAN+rVV10": -0.72, "optB88-vdW": -0.57, "RPBE": 0.52}, {"member": "(Cp)*, 2 in the cell, or 1.3 a nm² (Cp is cyclopentadienyl, C5H5)", "note": "Its own record lists doubts.", "rev-vdW-DF2": -0.62, "r²SCAN+rVV10": -0.83, "optB88-vdW": -0.67, "RPBE": 0.44}, {"member": "(EtCp)*, 2 in the cell, or 1.3 a nm² (EtCp is ethylcyclopentadienyl, C7H9)", "note": "Its own record lists doubts.", "rev-vdW-DF2": -0.57, "r²SCAN+rVV10": -0.78, "optB88-vdW": -0.62, "RPBE": 0.47}, {"member": "PhEt*, 2 in the cell, or 1.3 a nm² (PhEt is ethylbenzene, C8H10)", "note": "Its own record lists doubts.", "rev-vdW-DF2": -0.55, "r²SCAN+rVV10": -0.76, "optB88-vdW": -0.61, "RPBE": 0.47}, {"member": "chd*, 2 in the cell, or 1.3 a nm² (chd is 1,3-cyclohexadiene, C6H8)", "note": "Its own record lists doubts.", "rev-vdW-DF2": -0.61, "r²SCAN+rVV10": -0.79, "optB88-vdW": -0.68, "RPBE": 0.49}, {"member": "cod*, 2 in the cell, or 1.3 a nm² (cod is 1,5-cyclooctadiene, C8H12)", "note": "Its own record lists doubts.", "rev-vdW-DF2": -0.57, "r²SCAN+rVV10": -0.75, "optB88-vdW": -0.56, "RPBE": 0.45}, {"member": "dmbd*, 2 in the cell, or 1.3 a nm² (dmbd is 2,3-dimethylbutadiene, C6H10)", "note": "Its own record lists doubts.", "rev-vdW-DF2": -0.62, "r²SCAN+rVV10": -0.85, "optB88-vdW": -0.68, "RPBE": 0.43}, {"member": "dmpd*, 2 in the cell, or 1.3 a nm² (dmpd is 2,4-dimethylpentadienyl, C7H11)", "note": "Its own record lists doubts.", "rev-vdW-DF2": -0.57, "r²SCAN+rVV10": -0.74, "optB88-vdW": -0.65, "RPBE": 0.49}, {"member": "hfac*, 2 in the cell, or 1.3 a nm² (hfac is hexafluoroacetylacetonate, C5HO2F6)", "note": "Its own record lists doubts.", "rev-vdW-DF2": -0.74, "r²SCAN+rVV10": -0.93, "optB88-vdW": -0.77, "RPBE": 0.42}, {"member": "(Cp)*, 3 in the cell, or 1.9 a nm² (Cp is cyclopentadienyl, C5H5)", "note": "Its own record lists doubts.", "rev-vdW-DF2": -0.71, "r²SCAN+rVV10": -0.97, "optB88-vdW": -0.74, "RPBE": 0.49}, {"member": "(EtCp)*, 3 in the cell, or 1.9 a nm² (EtCp is ethylcyclopentadienyl, C7H9)", "note": "Its own record lists doubts.", "rev-vdW-DF2": -0.51, "r²SCAN+rVV10": -0.7, "optB88-vdW": -0.62, "RPBE": 0.65}, {"member": "(MeCp)*, 3 in the cell, or 1.9 a nm² (MeCp is methylcyclopentadienyl, C6H7)", "note": "Its own record lists doubts.", "rev-vdW-DF2": -0.51, "r²SCAN+rVV10": -0.69, "optB88-vdW": -0.58, "RPBE": 0.49}, {"member": "chd*, 3 in the cell, or 1.9 a nm² (chd is 1,3-cyclohexadiene, C6H8)", "note": "Its own record lists doubts.", "rev-vdW-DF2": -0.54, "r²SCAN+rVV10": -0.66, "optB88-vdW": -0.63, "RPBE": 0.6}, {"member": "CH2CHCHCH2*, 2 in the cell, or 2.0 a nm²", "note": "Its own record lists doubts.", "rev-vdW-DF2": -0.51, "r²SCAN+rVV10": -0.69, "optB88-vdW": -0.61, "RPBE": 0.51}, {"member": "acac*, 4 in the cell, or 2.5 a nm² (acac is acetylacetonate, C5H7O2)", "note": "Its own record lists doubts.", "rev-vdW-DF2": -0.54, "r²SCAN+rVV10": -0.7, "optB88-vdW": -0.68, "RPBE": 0.39}, {"member": "CH2CHCH2*, 3 in the cell, or 2.9 a nm²", "note": "Its own record lists doubts.", "rev-vdW-DF2": -0.61, "r²SCAN+rVV10": -0.83, "optB88-vdW": -0.78, "RPBE": 0.49}, {"member": "PF3*, 3 in the cell, or 2.9 a nm²", "note": "Its own record lists doubts.", "rev-vdW-DF2": -0.55, "r²SCAN+rVV10": -0.76, "optB88-vdW": -0.61, "RPBE": 0.59}, {"member": "tmm*, 3 in the cell, or 2.9 a nm² (tmm is trimethylenemethane, C4H6)", "note": "Its own record lists doubts.", "rev-vdW-DF2": -0.3, "r²SCAN+rVV10": -0.63, "optB88-vdW": -0.3, "RPBE": 1.29}, {"member": "Me-amd*, 5 in the cell, or 3.1 a nm² (Me-amd is N,N'-dimethylacetamidinate, C4H9N2)", "note": "Its own record lists doubts.", "rev-vdW-DF2": 0.01, "r²SCAN+rVV10": -0.3, "optB88-vdW": -0.04, "RPBE": 1.7}, {"member": "C2H5*, 5 in the cell, or 4.9 a nm²", "note": "Its own record lists doubts. ", "rev-vdW-DF2": -0.39, "r²SCAN+rVV10": -0.63, "optB88-vdW": -0.49, "RPBE": 1.04}, {"member": "CH3*, 6 in the cell, or 5.9 a nm²", "note": "Its own record lists doubts.", "rev-vdW-DF2": -0.42, "r²SCAN+rVV10": -0.53, "optB88-vdW": -0.65, "RPBE": 0.62}, {"member": "CO*, 6 in the cell, or 5.9 a nm²", "note": "Its own record lists doubts.", "rev-vdW-DF2": -0.48, "r²SCAN+rVV10": -0.73, "optB88-vdW": -0.5, "RPBE": 0.85}, {"member": "Cl*, 6 in the cell, or 5.9 a nm²", "note": "Its own record lists doubts.", "rev-vdW-DF2": 0.06, "r²SCAN+rVV10": -0.08, "optB88-vdW": -0.05, "RPBE": 1.17}, {"member": "O*, 6 in the cell, or 5.9 a nm²", "note": "Its own record lists doubts.", "rev-vdW-DF2": -0.16, "r²SCAN+rVV10": -0.32, "optB88-vdW": -0.18, "RPBE": 0.9}, {"member": "CO*, 10 in the cell, or 9.8 a nm²", "note": "Its own record lists doubts.", "rev-vdW-DF2": -0.12, "r²SCAN+rVV10": -0.35, "optB88-vdW": -0.14, "RPBE": 1.5}, {"member": "O*, 10 in the cell, or 9.8 a nm²", "note": "Its own record lists doubts. ", "rev-vdW-DF2": -0.06, "r²SCAN+rVV10": -0.3, "optB88-vdW": -0.09, "RPBE": 1.09}, {"member": "F*, 12 in the cell, or 11.8 a nm²", "note": "Its own record lists doubts.", "rev-vdW-DF2": 0.68, "r²SCAN+rVV10": 0.52, "optB88-vdW": 0.7, "RPBE": 2.19}], "agreement": {"margin": 0.05, "all methods but RPBE": {"on_each_member's_sign": {"agree": 26, "disagree": 1, "too_close_to_tell": 1}, "on_each_pair's_order": {"agree": 237, "disagree": 14, "too_close_to_tell": 127}}, "all methods": {"on_each_member's_sign": {"agree": 1, "disagree": 27}, "on_each_pair's_order": {"agree": 200, "disagree": 32, "too_close_to_tell": 146}}, "r²SCAN+rVV10 against rev-vdW-DF2": {"on_each_member's_sign": {"agree": 26, "disagree": 1, "too_close_to_tell": 1}, "on_each_pair's_order": {"agree": 274, "disagree": 2, "too_close_to_tell": 102}, "mean_difference": -0.203, "mean_absolute_difference_as_percent_of_the_mean_size": 43.4, "mean_absolute_difference_in_changes_between_members_as_percent_of_their_mean_size": 18.9}, "optB88-vdW against rev-vdW-DF2": {"on_each_member's_sign": {"agree": 26, "disagree": 0, "too_close_to_tell": 2}, "on_each_pair's_order": {"agree": 255, "disagree": 5, "too_close_to_tell": 118}, "mean_difference": -0.0646, "mean_absolute_difference_as_percent_of_the_mean_size": 14.3, "mean_absolute_difference_in_changes_between_members_as_percent_of_their_mean_size": 20.3}, "RPBE against rev-vdW-DF2": {"on_each_member's_sign": {"agree": 2, "disagree": 25, "too_close_to_tell": 1}, "on_each_pair's_order": {"agree": 244, "disagree": 12, "too_close_to_tell": 122}, "mean_difference": 1.17, "mean_absolute_difference_as_percent_of_the_mean_size": 249.8, "mean_absolute_difference_in_changes_between_members_as_percent_of_their_mean_size": 73.7}}}]}